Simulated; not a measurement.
{"formula": "Ag2Al", "space_group": "P2_1/m", "property": "relaxed structure and formation energy", "method": {"name": "r²SCAN", "program": "dft", "known_error": "On alloys and other crystals with few anions or none in our tests, it missed measured formation enthalpies by 0.05 eV per atom and volumes by 1.5% on average. Its competing phases and elements may have used any of our builds. Put on one zero, their energies agreed within 0.13 meV per atom in nine of ten, but about one magnetic run in fifty ended in another state."}, "notes": ["A learned potential took the relaxation's first steps, and DFT finished it. No distortion of lower symmetry was looked for, except any that an order of spins or orbitals brings, so the crystal may be unstable against one.", "The hull is built from a list of measured and predicted phases of these elements, in the same method. Most of those were relaxed by a learned potential and then loosely by DFT, which in a few left the potential's cell as it was.", "In our tests the cohesive energies of 22 transition metals missed by 0.4 eV per atom on average, and a compound carries its elements' errors in proportion.", "The states at the Fermi level are averaged over about 0.1 eV.", "A label such as Ag1 counts that element's sites, in the structure's order.", "The formation energy is relative to fcc Ag and fcc Al."], "structure": {"cell": {"a": 4.791, "b": 3.002, "c": 7.223, "beta": 106.97}, "sites": [["Ag", "2e", 0.0298, 0.25, 0.3383], ["Ag", "2e", 0.2562, 0.25, 0.0074], ["Al", "2e", 0.482, 0.25, 0.6716]], "relaxed_in": "r²SCAN", "before_relaxation": {"source": "a calculated one from the Alexandria database", "space_group": "P2_1/m", "cell": {"a": 4.905, "b": 3.002, "c": 7.278, "beta": 106.58}, "sites": [["Ag", "2e", 0.0364, 0.25, 0.3393], ["Ag", "2e", 0.2564, 0.25, 0.0076], ["Al", "2e", 0.4749, 0.25, 0.6707]]}}, "values": {"formation_energy_eV_per_atom": -0.046, "energy_above_hull_meV_per_atom": 11, "cohesive_energy_eV_per_atom": 3.16, "band_gap_eV": 0.0, "states_at_fermi_level_per_eV_per_atom": 0.25, "unenhanced_sommerfeld_coefficient_mJ_per_K2_per_mol_of_atoms": 0.59, "density_g_per_cm3": 8.11, "volume_Å3_per_atom": 16.56, "magnetic_order": "none", "dimensions_of_bonding": 3, "is_polar": false, "nearest_neighbours_Å": {"Ag–Al": 2.73}, "neighbours": {"Ag1": "5 Al (1 at 2.73, 2 at 2.80 and 2 at 2.86 Å) and 7 Ag at 2.86 to 3.00 Å [anticuboctahedron]", "Ag2": "3 Al (2 at 2.74 and 1 at 2.93 Å) and 9 Ag at 2.80 to 3.00 Å [cuboctahedron]", "Al": "8 Ag at 2.73 to 2.93 Å and 4 Al (2 at 2.95 and 2 at 3.00 Å) [anticuboctahedron]"}, "lowest_mixture_of_other_formulas": [{"formula": "Ag3Al", "space_group": "R3", "share_of_atoms": 0.667, "formation_energy_eV_per_atom": -0.064, "structure_is_from": "the Materials Project"}, {"formula": "AgAl", "space_group": "Pmmn", "share_of_atoms": 0.333, "formation_energy_eV_per_atom": -0.043, "structure_is_from": "Alexandria"}], "energy_above_that_mixture_meV_per_atom": 11}, "measured": ["Measured on Ag2Al (Mg type (hP2), P63/mmc): density 8.12 g/cm³."], "notes_on_the_results": {"notes": ["Another structure of this formula, one built by analogy with a form of Ag₂Ga, in space group P-62m, lies 9 meV per atom below the crystal. That structure has a formation energy of −0.055 eV per atom and 16.5 Å³ per atom, and is listed with 9 atoms in its primitive cell. On its own mesh of k-points, that structure's gap is zero in r²SCAN.", "No lower state came from starting with parallel spins."]}, "run_times": {"relaxation_and_ground_state": ["The learned potential PET-MAD, first guess at the structure, which DFT may not use (6 atoms): 16 s on 4 vCPUs (AMD EPYC).", "r²SCAN single point, 5 runs (6 atoms): from 7 s (324 k-points, light settings) to 28 s (324 k-points, spin-polarised, light settings) on 4 vCPUs, summing to 80 s.", "r²SCAN relaxation, 2 runs (6 atoms): 6 s (392 k-points, 6 steps) and 11 s (880 k-points, 7 steps) on 16 vCPUs (AMD EPYC).", "r²SCAN single point with band energies (6 atoms, 432 k-points, bands at 604 k-points): 7 s on 16 vCPUs (AMD EPYC).", "Together these used 13 vCPU-minutes."]}}